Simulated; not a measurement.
{"formula": "ZnMnF5", "space_group": "C2/c", "property": "infrared spectrum", "method": {"name": "r²SCAN+U (U = 1.7 eV on Mn), from the harmonic vibrations at Γ and the Born charges, with those charges from Berry phases, and with the electronic permittivity in HSE06", "program": "dft", "known_error": "In our tests of r²SCAN on 200 measured infrared and Raman lines of 41 crystals, half of the frequencies were within 1.6% and nine in ten within 7%, soft ones worst, but no intensity was compared with a measurement; none of those tests was on a magnet."}, "notes": ["In our tests HSE06's electronic permittivity was 5% below the measured one in MnO, and 7 to 25% below PBEsol+U's in four oxides.", "By symmetry, the optical modes are 8Ag + 10Bg, seen in Raman spectra alone; and 10Au + 11Bu, seen in infrared spectra alone.", "Only a few kinds of bond are examined in naming a mode's motion, so it may also stretch others.", "The lines are at their harmonic, transverse frequencies. Stability away from Γ wasn't calculated. Intensities are areas, averaged over directions and for a mole of the formula as it's written. A relative one has the largest as 100, and is null where symmetry forbids the line. Brackets give the direction of the field that is absorbed. Only the main shares of the kinetic energy are given.", "The remaining notes are on the crystal's structure and ground state.", "In our tests on five chlorides and bromides, the gap in r²SCAN with a U was up to 1.5 eV too narrow. We have tested no fluoride, whose gap may be several eV too narrow.", "r²SCAN+U can choose the wrong magnetic order, or give one to a crystal that really has none."], "caution": "Some of these results are doubtful; see the notes after them.", "structure": {"cell": {"a": 8.632, "b": 5.965, "c": 7.848, "beta": 118.87}, "sites": [["Zn", "4e", 0, 0.4747, 0.25], ["Mn", "4a", 0, 0, 0], ["F", "4e", 0, 0.1435, 0.25], ["F", "8f", 0.0309, 0.2984, 0.9492], ["F", "8f", 0.2409, 0.0387, 0.642]], "relaxed_in": "r²SCAN+U (U = 1.7 eV on Mn)", "starting_structure": "a calculated one from the Materials Project"}, "values": {"infrared_active_lines": 21, "strongest_line_cm-1": 602, "its_intensity_km_per_mol": 698, "total_intensity_km_per_mol": 2147, "highest_polar_longitudinal_frequency_cm-1": 732, "lines": [{"frequency_cm-1": 28, "symmetry": "Bg", "relative_intensity": null, "raman_active": true, "kinetic_energy": "F 96%"}, {"frequency_cm-1": 62, "symmetry": "Bu (⊥ b)", "relative_intensity": 5, "raman_active": false, "kinetic_energy": "F 63%, Mn 22%"}, {"frequency_cm-1": 66, "symmetry": "Bg", "relative_intensity": null, "raman_active": true, "kinetic_energy": "F 92%"}, {"frequency_cm-1": 86, "symmetry": "Bg", "relative_intensity": null, "raman_active": true, "kinetic_energy": "F 52%, Zn 48%"}, {"frequency_cm-1": 91, "symmetry": "Ag", "relative_intensity": null, "raman_active": true, "kinetic_energy": "F 99%"}, {"frequency_cm-1": 129, "symmetry": "Au (∥ b)", "relative_intensity": 0, "raman_active": false, "kinetic_energy": "F 88%"}, {"frequency_cm-1": 134, "symmetry": "Bu (⊥ b)", "relative_intensity": 4, "raman_active": false, "kinetic_energy": "F 57%, Zn 36%"}, {"frequency_cm-1": 138, "symmetry": "Ag", "relative_intensity": null, "raman_active": true, "kinetic_energy": "F 93%"}, {"frequency_cm-1": 148, "symmetry": "Au (∥ b)", "relative_intensity": 3, "raman_active": false, "kinetic_energy": "F 82%"}, {"frequency_cm-1": 150, "symmetry": "Bu (⊥ b)", "relative_intensity": 2, "raman_active": false, "kinetic_energy": "F 87%"}, {"frequency_cm-1": 176, "symmetry": "Ag", "relative_intensity": null, "raman_active": true, "kinetic_energy": "Zn 72%, F 28%"}, {"frequency_cm-1": 182, "symmetry": "Au (∥ b)", "relative_intensity": 10, "raman_active": false, "kinetic_energy": "F 63%, Zn 28%"}, {"frequency_cm-1": 200, "symmetry": "Bu (⊥ b)", "relative_intensity": 15, "raman_active": false, "kinetic_energy": "F 46%, Mn 38%, Zn 16%"}, {"frequency_cm-1": 201, "symmetry": "Au (∥ b)", "relative_intensity": 4, "raman_active": false, "kinetic_energy": "F 69%, Mn 26%"}, {"frequency_cm-1": 210, "symmetry": "Bg", "relative_intensity": null, "raman_active": true, "kinetic_energy": "Zn 83%, F 17%"}, {"frequency_cm-1": 212, "symmetry": "Bu (⊥ b)", "relative_intensity": 26, "raman_active": false, "kinetic_energy": "F 55%, Mn 26%, Zn 20%"}, {"frequency_cm-1": 225, "symmetry": "Bg", "relative_intensity": null, "raman_active": true, "kinetic_energy": "F 81%, Zn 19%"}, {"frequency_cm-1": 226, "symmetry": "Ag", "relative_intensity": null, "raman_active": true, "kinetic_energy": "F 99%"}, {"frequency_cm-1": 235, "symmetry": "Bu (⊥ b)", "relative_intensity": 4, "raman_active": false, "kinetic_energy": "F 86%"}, {"frequency_cm-1": 249, "symmetry": "Bg", "relative_intensity": null, "raman_active": true, "kinetic_energy": "F 73%, Zn 27%"}, {"frequency_cm-1": 267, "symmetry": "Ag", "relative_intensity": null, "raman_active": true, "kinetic_energy": "F 97%"}, {"frequency_cm-1": 267, "symmetry": "Au (∥ b)", "relative_intensity": 0, "raman_active": false, "kinetic_energy": "F 51%, Mn 49%"}, {"frequency_cm-1": 291, "symmetry": "Bg", "relative_intensity": null, "raman_active": true, "kinetic_energy": "F 96%"}, {"frequency_cm-1": 292, "symmetry": "Au (∥ b)", "relative_intensity": 2, "raman_active": false, "kinetic_energy": "F 53%, Mn 45%"}, {"frequency_cm-1": 296, "symmetry": "Bu (⊥ b)", "relative_intensity": 21, "raman_active": false, "kinetic_energy": "F 61%, Mn 33%"}, {"frequency_cm-1": 333, "symmetry": "Bu (⊥ b)", "relative_intensity": 0, "raman_active": false, "kinetic_energy": "Mn 40%, F 35%, Zn 24%"}, {"frequency_cm-1": 342, "symmetry": "Ag", "relative_intensity": null, "raman_active": true, "kinetic_energy": "F 91%"}, {"frequency_cm-1": 351, "symmetry": "Au (∥ b)", "relative_intensity": 10, "raman_active": false, "kinetic_energy": "F 51%, Mn 44%"}, {"frequency_cm-1": 358, "symmetry": "Bg", "relative_intensity": null, "raman_active": true, "kinetic_energy": "F 97%", "motion": "stretches Mn–F"}, {"frequency_cm-1": 362, "symmetry": "Bu (⊥ b)", "relative_intensity": 11, "raman_active": false, "kinetic_energy": "F 86%", "motion": "stretches Mn–F"}, {"frequency_cm-1": 371, "symmetry": "Au (∥ b)", "relative_intensity": 9, "raman_active": false, "kinetic_energy": "F 64%, Zn 24%"}, {"frequency_cm-1": 418, "symmetry": "Ag", "relative_intensity": null, "raman_active": true, "kinetic_energy": "F 93%"}, {"frequency_cm-1": 438, "symmetry": "Bg", "relative_intensity": null, "raman_active": true, "kinetic_energy": "F 99%", "motion": "stretches Mn–F"}, {"frequency_cm-1": 540, "symmetry": "Bu (⊥ b)", "relative_intensity": 13, "raman_active": false, "kinetic_energy": "F 67%, Mn 33%", "motion": "stretches Mn–F"}, {"frequency_cm-1": 543, "symmetry": "Au (∥ b)", "relative_intensity": 54, "raman_active": false, "kinetic_energy": "F 63%, Mn 37%", "motion": "stretches Mn–F"}, {"frequency_cm-1": 600, "symmetry": "Bg", "relative_intensity": null, "raman_active": true, "kinetic_energy": "F 97%", "motion": "stretches Mn–F"}, {"frequency_cm-1": 602, "symmetry": "Bu (⊥ b)", "relative_intensity": 100, "raman_active": false, "kinetic_energy": "F 69%, Mn 31%", "motion": "stretches Mn–F"}, {"frequency_cm-1": 609, "symmetry": "Ag", "relative_intensity": null, "raman_active": true, "kinetic_energy": "F 100%", "motion": "stretches Mn–F"}, {"frequency_cm-1": 642, "symmetry": "Au (∥ b)", "relative_intensity": 14, "raman_active": false, "kinetic_energy": "F 72%, Mn 28%", "motion": "stretches Mn–F"}]}, "ground_state": {"method": "r²SCAN+U", "program": "dft", "energy_above_hull_meV_per_atom": 34, "magnetic_order": "antiferromagnetic"}, "notes_on_the_results": {"notes": ["The Born charges, as means over directions and each element's atoms, are 2.48 for Zn, 3.20 for Mn and −1.14 for F. A line's dipole needn't follow from the mean Born charges, since their principal values run from −2.22 to −0.56 for F.", "The lowest vibration at Γ, at 28 cm⁻¹, is too near zero to tell whether the crystal would distort."]}, "run_times": {"this_property": ["r²SCAN+U finite-difference Γ-point phonons with their ground state (28 atoms, 48 k-points, spin-polarised): 9.6 min on 16 vCPUs (Intel Xeon).", "r²SCAN+U single point with Berry-phase polarisation, 22 runs (28 atoms, 80 k-points, spin-polarised): 29 s to 1.9 min each on 16 vCPUs (Intel Xeon), summing to 21 min.", "HSE06 single point (28 atoms, 18 k-points, spin-polarised): 5.7 min on 16 vCPUs (Intel Xeon).", "HSE06 DFPT permittivity and Born charges with their ground state (28 atoms, 18 k-points, further k-points of its own for the field's response, spin-polarised): 12 min on 32 vCPUs (AMD EPYC).", "Together these used 16 vCPU-hours."]}}